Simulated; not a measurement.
{"formula": "ScPdSb", "space_group": "F-43m", "property": "point defect", "of": {"defect": "C on Sb's site"}, "method": {"name": "HSE06 supercell at one k-point, with the atoms held where r²SCAN left them after a search in PBEsol, and corrected for its size", "program": "VASP 6.6.1, with our DFT code for the band gap and the permittivities, and pydefect 0.10.1 for the correction", "known_error": "Only two deep acceptors' levels were checked, which were 0.06 and 0.13 eV deeper than measured."}, "notes": ["Charges from +1 to −1 were calculated, in a supercell of 48 atoms whose images lie 11.0 Å apart. There, at one mean-value k-point, away from Γ, VASP relaxed nine defect structures with PBEsol, and then, with r²SCAN, the best at each charge that the defect held. A relaxation stops, often at its first step in the second functional, once it is predicted to gain under 4 meV more in the first or 8 meV in the second, and that gain is counted. One that runs out of steps may have up to 50 meV left. The size correction (after Kumagai and Oba) uses a static permittivity of 19.4.", "This method can miss carriers that trap themselves on low-spin Co in its oxides, so it may miss one on Pd here, and a shallow level may in truth be deep.", "Only the nearest neighbours are listed, so longer bonds may be left out.", "A shallow level's depth isn't the hybrid's own, since the model takes its mass and permittivity from the study in r²SCAN."], "caution": "The crystal's structure or ground state is in some doubt; see the notes after the results.", "values": {"host_band_gap_eV": 0.47, "stable_charges": [0, -1], "transition_levels": [{"charges": "0/-1", "above_valence_band_eV": 0.02, "below_conduction_band_eV": 0.45, "kind": "shallow acceptor"}]}, "structure": {"cell": {"a": 6.342}, "sites": [["Sc", "4a", 0, 0, 0], ["Pd", "4c", 0.25, 0.25, 0.25], ["Sb", "4b", 0.5, 0.5, 0.5]], "relaxed_in": "r²SCAN", "starting_structure": "a calculated one from the Materials Project"}, "ground_state": {"method": "r²SCAN", "program": "our DFT code", "energy_above_hull_meV_per_atom": 0, "magnetic_order": "none"}, "notes_on_the_results": {"notes": ["VASP then ran HSE06 on two of the defect's structures and on the perfect cell, with the atoms held. Those are the states that were stable in r²SCAN or might become so, and the hybrid hasn't tested any other charge. The valence-band top is the perfect cell's highest level, moved by r²SCAN's step from its k-point to the true top, and the gap of 0.5 eV is HSE06's by our DFT code. These values leave out spin–orbit coupling, which narrows the ground state's gap by 0.06 eV.", "As the Fermi level rises through the gap, the defect's charge goes from 0 to −1. (0/−1) is shallow: no deeper state of its hole was found, and a hydrogen-like model with a calculated band mass of 0.56 free-electron masses binds it by roughly 0.02 eV. No positive state was found to be stable in the gap.", "Counting from the valence-band top, the study from r²SCAN's energies, in the same gap, has (0/−1) shallow, about 0.02 eV from the valence-band top by a hydrogen-like model.", "At a charge of −1, it has 4 Pd at 2.64 to 2.68 Å and 6 Sc at 2.99 to 3.03 Å, where Sb had 4 Pd at 2.75 Å and 6 Sc at 3.17 Å.", "The remaining notes are on the crystal's structure and ground state.", "Without spin–orbit coupling, a narrow gap in r²SCAN of a compound of Sb, Te, Hg or Tl can be too wide as well as too narrow."]}, "run_times": {"this_property": ["Our DFT code, r²SCAN single point (3 atoms, 5×5×5 k-mesh): 5 s on 4 vCPUs (AMD EPYC).", "Our DFT code, HSE06 single point with band energies (3 atoms, 6×6×6 k-mesh, bands at 1 k-point): 17 s on 16 vCPUs (AMD EPYC).", "Our DFT code, r²SCAN single point with band energies (3 atoms, 7×7×7 k-mesh, bands at 4 k-points): 6 s on 4 vCPUs (AMD EPYC).", "Our DFT code, r²SCAN DFPT Γ-point phonons, permittivity and Born charges with their ground state (3 atoms, 7×7×7 k-mesh, further k-points of its own for the field's response): 25 s on 4 vCPUs (AMD EPYC).", "pydefect, finite-size charge corrections, 9 runs: 1 to 3 s each on 4 vCPUs, summing to 21 s.", "Its runs, timed or not, include those on the perfect crystal, and the semilocal search for the defect's structures."]}}